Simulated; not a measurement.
{"formula": "Ca2RhF8", "space_group": "C2/m", "property": "infrared spectrum", "method": {"name": "r²SCAN, from the harmonic vibrations at Γ and the Born charges, with those charges from Berry phases, and with the electronic permittivity in HSE06", "program": "dft", "known_error": "In our tests of r²SCAN on 200 measured infrared and Raman lines of 41 crystals, half of the frequencies were within 1.6% and nine in ten within 7%, soft ones worst, but no intensity was compared with a measurement; none of those tests was on a magnet."}, "notes": ["In our tests HSE06's electronic permittivity was 5% below the measured one in MnO, and 7 to 25% below PBEsol+U's in four oxides.", "By symmetry, the optical modes are 9Ag + 6Bg, seen in Raman spectra alone; and 6Au + 9Bu, seen in infrared spectra alone.", "Only a few kinds of bond are examined in naming a mode's motion, so it may also stretch others.", "The magnetic order has less symmetry than the atoms, and the modes are averaged over its domains, so any splitting that it causes is left out.", "The lines are at their harmonic, transverse frequencies. Stability away from Γ wasn't calculated. Intensities are areas, averaged over directions and for a mole of the formula as it's written. A relative one has the largest as 100, and is null where symmetry forbids the line. Brackets give the direction of the field that is absorbed. Only the main shares of the kinetic energy are given.", "The remaining notes are on the crystal's structure and ground state.", "r²SCAN can choose the wrong magnetic order, or give one to a crystal that really has none."], "caution": "Some of these results are doubtful; see the notes after them.", "structure": {"cell": {"a": 9.57, "b": 7.263, "c": 4.509, "beta": 109.64}, "sites": [["Ca", "4i", 0.3434, 0, 0.6417], ["Rh", "2a", 0, 0, 0], ["F", "4i", 0.1217, 0, 0.7508], ["F", "4i", 0.4092, 0, 0.1916], ["F", "8j", 0.1341, 0.1813, 0.2617]], "relaxed_in": "r²SCAN", "starting_structure": "a calculated one from the Alexandria database"}, "values": {"infrared_active_lines": 15, "strongest_line_cm-1": 646, "its_intensity_km_per_mol": 548, "total_intensity_km_per_mol": 3287, "highest_polar_longitudinal_frequency_cm-1": 716, "lines": [{"frequency_cm-1": 107, "symmetry": "Bg", "relative_intensity": null, "raman_active": true, "kinetic_energy": "F 100%", "motion": "turns RhF₆ groups"}, {"frequency_cm-1": 119, "symmetry": "Bg", "relative_intensity": null, "raman_active": true, "kinetic_energy": "F 97%"}, {"frequency_cm-1": 122, "symmetry": "Bu (⊥ b)", "relative_intensity": 14, "raman_active": false, "kinetic_energy": "F 43%, Ca 42%"}, {"frequency_cm-1": 138, "symmetry": "Ag", "relative_intensity": null, "raman_active": true, "kinetic_energy": "F 97%", "motion": "turns RhF₆ groups"}, {"frequency_cm-1": 139, "symmetry": "Au (∥ b)", "relative_intensity": 0, "raman_active": false, "kinetic_energy": "F 75%, Rh 16%"}, {"frequency_cm-1": 174, "symmetry": "Ag", "relative_intensity": null, "raman_active": true, "kinetic_energy": "Ca 90%"}, {"frequency_cm-1": 175, "symmetry": "Bu (⊥ b)", "relative_intensity": 21, "raman_active": false, "kinetic_energy": "Ca 42%, F 41%, Rh 18%"}, {"frequency_cm-1": 179, "symmetry": "Bg", "relative_intensity": null, "raman_active": true, "kinetic_energy": "F 73%, Ca 27%", "motion": "turns RhF₆ groups"}, {"frequency_cm-1": 208, "symmetry": "Au (∥ b)", "relative_intensity": 51, "raman_active": false, "kinetic_energy": "F 60%, Ca 40%"}, {"frequency_cm-1": 217, "symmetry": "Bg", "relative_intensity": null, "raman_active": true, "kinetic_energy": "F 94%", "motion": "bends RhF₆ groups"}, {"frequency_cm-1": 238, "symmetry": "Au (∥ b)", "relative_intensity": 2, "raman_active": false, "kinetic_energy": "F 94%", "motion": "bends RhF₆ groups"}, {"frequency_cm-1": 240, "symmetry": "Bu (⊥ b)", "relative_intensity": 29, "raman_active": false, "kinetic_energy": "F 81%", "motion": "bends RhF₆ groups"}, {"frequency_cm-1": 246, "symmetry": "Bg", "relative_intensity": null, "raman_active": true, "kinetic_energy": "Ca 64%, F 36%"}, {"frequency_cm-1": 253, "symmetry": "Ag", "relative_intensity": null, "raman_active": true, "kinetic_energy": "F 71%, Ca 29%"}, {"frequency_cm-1": 264, "symmetry": "Au (∥ b)", "relative_intensity": 16, "raman_active": false, "kinetic_energy": "F 63%, Rh 19%, Ca 18%", "motion": "bends RhF₆ groups"}, {"frequency_cm-1": 265, "symmetry": "Ag", "relative_intensity": null, "raman_active": true, "kinetic_energy": "F 52%, Ca 48%"}, {"frequency_cm-1": 271, "symmetry": "Bu (⊥ b)", "relative_intensity": 63, "raman_active": false, "kinetic_energy": "F 70%, Ca 27%"}, {"frequency_cm-1": 285, "symmetry": "Ag", "relative_intensity": null, "raman_active": true, "kinetic_energy": "F 97%", "motion": "bends RhF₆ groups"}, {"frequency_cm-1": 286, "symmetry": "Au (∥ b)", "relative_intensity": 4, "raman_active": false, "kinetic_energy": "F 94%", "motion": "bends RhF₆ groups"}, {"frequency_cm-1": 296, "symmetry": "Bu (⊥ b)", "relative_intensity": 33, "raman_active": false, "kinetic_energy": "F 77%, Rh 18%", "motion": "bends RhF₆ groups"}, {"frequency_cm-1": 322, "symmetry": "Bu (⊥ b)", "relative_intensity": 29, "raman_active": false, "kinetic_energy": "F 77%", "motion": "bends RhF₆ groups"}, {"frequency_cm-1": 326, "symmetry": "Ag", "relative_intensity": null, "raman_active": true, "kinetic_energy": "F 90%"}, {"frequency_cm-1": 347, "symmetry": "Ag", "relative_intensity": null, "raman_active": true, "kinetic_energy": "F 83%, Ca 17%"}, {"frequency_cm-1": 370, "symmetry": "Bu (⊥ b)", "relative_intensity": 46, "raman_active": false, "kinetic_energy": "F 79%, Ca 15%"}, {"frequency_cm-1": 536, "symmetry": "Au (∥ b)", "relative_intensity": 99, "raman_active": false, "kinetic_energy": "F 68%, Rh 32%", "motion": "stretches Rh–F antisymmetrically"}, {"frequency_cm-1": 536, "symmetry": "Bu (⊥ b)", "relative_intensity": 92, "raman_active": false, "kinetic_energy": "F 67%, Rh 33%", "motion": "stretches Rh–F antisymmetrically"}, {"frequency_cm-1": 544, "symmetry": "Bg", "relative_intensity": null, "raman_active": true, "kinetic_energy": "F 100%", "motion": "stretches Rh–F antisymmetrically"}, {"frequency_cm-1": 555, "symmetry": "Ag", "relative_intensity": null, "raman_active": true, "kinetic_energy": "F 100%", "motion": "stretches Rh–F"}, {"frequency_cm-1": 640, "symmetry": "Ag", "relative_intensity": null, "raman_active": true, "kinetic_energy": "F 100%", "motion": "stretches Rh–F"}, {"frequency_cm-1": 646, "symmetry": "Bu (⊥ b)", "relative_intensity": 100, "raman_active": false, "kinetic_energy": "F 74%, Rh 26%", "motion": "stretches Rh–F antisymmetrically"}]}, "ground_state": {"method": "r²SCAN", "program": "dft", "energy_above_hull_meV_per_atom": 0, "magnetic_order": "ferromagnetic", "kind_of_order_is_decided_in_this_method": false}, "notes_on_the_results": {"notes": ["The second strongest line, at 536 cm⁻¹, is 99% as strong as the strongest, so a small error could make them change places.", "The Born charges, as means over directions and each element's atoms, are 2.59 for Ca, 3.50 for Rh and −1.08 for F. A line's dipole needn't follow from the mean Born charges, since their principal values run from −2.13 to −0.37 for F.", "The remaining notes are on the crystal's structure and ground state.", "The magnetic order is undecided, since the lowest states are too close to rank with confidence.", "A distortion to a lower symmetry strains the crystal by up to 0.7% and shifts atoms by up to 0.04 Å, which is averaged out in the structure that is given.", "Without a U, the gap in r²SCAN of a compound with moments on an open d shell can be several times too narrow.", "The ground state leaves out spin–orbit coupling, which is strong on Rh, and can change or remove the moments, and with them the order and any gap."]}, "run_times": {"this_property": ["r²SCAN finite-difference Γ-point phonons with their ground state (11 atoms, 280 k-points, spin-polarised): 6.7 min on 16 vCPUs (AMD EPYC).", "r²SCAN single point with Berry-phase polarisation, 34 runs (11 atoms, 336 k-points, spin-polarised): 22 to 49 s each on 16 vCPUs (AMD EPYC), summing to 17 min.", "HSE06 single point (11 atoms, 60 k-points, spin-polarised): 39 s on 16 vCPUs (AMD EPYC).", "HSE06 DFPT permittivity and Born charges with their ground state (11 atoms, 60 k-points, further k-points of its own for the field's response, spin-polarised): 4.4 min on 32 vCPUs (AMD EPYC).", "Together these used 8.9 vCPU-hours."]}}